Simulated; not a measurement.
{"formula": "NbFePd6", "space_group": "P4/mmm", "property": "electric field gradients and quadrupole couplings", "method": {"name": "r²SCAN", "program": "our DFT code", "known_error": "In our tests on 74 crystals, none a known magnet or with a U, 83 quadrupole couplings lay typically 10% from the measured ones, but small ones can be far off, and in four salts with nearly degenerate d orbitals Fe's Mössbauer splittings were mostly 1.6 to 3 times too large."}, "notes": ["The gradients are for atoms at rest. Vzz is the tensor's principal value of largest size. A coupling is the size of eQVzz/h, for the isotope's tabulated quadrupole moment Q (Stone, IAEA, INDC(NDS)-0833, 2021). A site's number counts its element's sites in the structure's order.", "The remaining notes are on the crystal's structure and ground state.", "r²SCAN can give a metal moments that are too large, or that the real one lacks, and can choose the wrong order."], "caution": "Some of these results are doubtful; see the notes after them.", "values": {"sites": {"Nb": {"Vzz_1e21_V_per_m2": 0.7, "asymmetry": 0.16, "Vzz_axis": "at right angles to c", "isotope": "93Nb", "quadrupole_coupling_size_MHz": 5.42, "highest_NQR_line_MHz": 0.901}, "Fe": {"Vzz_1e21_V_per_m2": 5.82, "asymmetry": 0.1}, "Pd1": {"Vzz_1e21_V_per_m2": -9.43, "asymmetry": 0.04, "isotope": "105Pd", "quadrupole_coupling_size_MHz": 150, "highest_NQR_line_MHz": 45.1}, "Pd2": {"Vzz_1e21_V_per_m2": -4.91, "asymmetry": 0.12, "isotope": "105Pd", "quadrupole_coupling_size_MHz": 78.3, "highest_NQR_line_MHz": 23.4}, "Pd3": {"Vzz_1e21_V_per_m2": -7.4, "asymmetry": 0.04, "isotope": "105Pd", "quadrupole_coupling_size_MHz": 118, "highest_NQR_line_MHz": 35.4}}}, "structure": {"cell": {"a": 3.912, "c": 7.767}, "sites": [["Nb", "1a", 0, 0, 0], ["Fe", "1b", 0, 0, 0.5], ["Pd", "1c", 0.5, 0.5, 0], ["Pd", "1d", 0.5, 0.5, 0.5], ["Pd", "4i", 0, 0.5, 0.249]], "relaxed_in": "r²SCAN", "starting_structure": "a calculated one from the Alexandria database"}, "ground_state": {"method": "r²SCAN", "program": "our DFT code", "energy_above_hull_meV_per_atom": 0, "magnetic_order": "antiferromagnetic"}, "notes_on_the_results": {"notes": ["By Löwdin's projections, Nb's d orbitals hold 4.03 electrons, and dxy + dx²−y² − (dxz + dyz)/2 − dz² is +0.02, with z along the axis of Vzz. These counts move charge from anions to cations, so they compare only between sites with like neighbours, and to about 0.03 electron. A positive imbalance makes Vzz more positive, but uneven p orbitals, which aren't counted, often outweigh it.", "The gradient at Pd1, Pd2 and Pd3 is what is left of large parts that cancel. In our repeats of gradients over 0.3 × 10²¹ V/m² that passed our other checks, our DFT code's and VASP's sizes differed by over a quarter at 3 of 36 sites of Pd and 12 of 55 of Pt.", "At Fe, Pd1, Pd2 and Pd3, a coarser mesh of k-points may change the gradient by up to a quarter, or by 0.04 × 10²¹ V/m² where it is small.", "The gradients are those of the magnetic state, whose order, uneven filling of the orbitals or slight distortion can give a site a gradient or an asymmetry that the structure's symmetry forbids. Where it makes a site's atoms differ, the largest is given. Vzz runs from −7.40 to −6.61 at Pd3. An NQR line leaves out the hyperfine field of that order, which would split it.", "The remaining notes are on the crystal's structure and ground state.", "In its magnetic order, a distortion strains the crystal by up to 0.3%, which is averaged out in the structure that is given."]}, "run_times": {"this_property": ["Our DFT code, r²SCAN single point with electric field gradients, 2 runs (16 atoms, spin-polarised): 35 s (400 k-points) and 73 s (784 k-points) on 16 vCPUs (AMD EPYC).", "Our DFT code, r²SCAN single point (16 atoms, 400 k-points, spin-polarised): 42 s on 16 vCPUs (AMD EPYC).", "Together these used 40 vCPU-minutes."]}}